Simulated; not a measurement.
{"material": "amorphous Hf₅₆Zr₃₂Al₁₂ oxynitride with 11% N", "nominal_atomic_percent": {"Al": 4.23, "Hf": 19.73, "N": 7.13, "O": 57.65, "Zr": 11.27}, "how_its_cells_were_made": "The learned potential PET-MAD-S 1.6 cooled 6 melts of about 102 atoms (starting temperature 4300 to 4500 K) at 94 to 98 K/ps, with its pressure corrected to DFT's, to 45% of their starting temperature, and then to 300 K in a few ps. VASP, in r²SCAN+rVV10 without spin, then relaxed each glass's atoms and volume at 0 K. Springs kept the hot anions from pairing. So fast a quench leaves more disorder than a real glass has, and the composition may really crystallise or unmix.", "cells": 6, "density": {"method": "The volume that VASP's r²SCAN+rVV10 gave after the learned potential's quench.", "known_error": "It was 4% from the measured density (root mean square) in 45 oxide glasses and dense films.", "g_per_cm3": 7.61}, "thermal_conductivity": {"method": "Calculated by the harmonic theory of Allen and Feldman, in r²SCAN+rVV10 without spin, by our plane-wave PAW DFT code. That relaxed each cell's atoms again at its volume, to 0.003 eV/Å, and found its force constants by perturbation theory, at 500 eV and Γ. They were interpolated to 4×4×4 wavevectors, with the long-ranged forces of the Born charges. A mode's diffusivity sums its couplings to the others by the heat flux, and we gave that sum's delta function a Gaussian's standard deviation of 1.1 to 1.2 meV, which is four spacings of the lower half of the modes. The modes have Bose–Einstein statistics, and the structure is frozen at every temperature. Anharmonicity, the long free paths of sound waves, any electrons' heat and a film's interfaces are left out.", "known_error": "It usually reads low, and it failed its check on films. For about 55 bulk oxide glasses at room temperature, it gave a median 0.8 of the measured value, and 0.65 to 1.1 for eight in ten. About a quarter of those were measured as diffusivities, which we multiplied by our own heat capacities. For 19 oxide and nitride films the median was 0.8 too, but that range was 0.5 to 1.6, and it predicted the changes between one laboratory's films no better than assuming none. In–Zn and In–Ga–Zn oxides read 0.45 to 0.75, and no oxide of Hf or Zr could be checked. Other temperatures are nearly unchecked, and the cold values can be much lower still, as Si₃N₄'s was at 100 K.", "numerical_tests": "In tests on three to fourteen oxide cells each, other k-points, a higher cutoff or HSE06 moved the value at 300 K by under 2%. Twice the atoms moved Al₂O₃'s by 2%, and SiO₂'s by −1 ± 8%. VASP's force constants, with our own sum, agreed within 3% in two cells.", "at_300_k_w_per_m_k": 0.847, "its_standard_error_over_the_cells": 0.01, "by_cell_at_300_k_w_per_m_k": {"1": 0.827, "2": 0.864, "3": 0.853, "4": 0.816, "5": 0.886, "6": 0.837}, "thermal_diffusivity_at_300_k_mm2_per_s": 0.341, "by_temperature_w_per_m_k": {"100 K": 0.402, "150 K": 0.565, "200 K": 0.689, "250 K": 0.781, "300 K": 0.847, "400 K": 0.931, "500 K": 0.978, "600 K": 1.01}}, "minimum_thermal_conductivity": {"method": "Cahill and Pohl's formula, for comparison, with the speeds of sound from Voigt's averages of VASP's r²SCAN+rVV10 elastic constants. For those a learned potential proposed how the ions follow a strain.", "known_error": "For about 75 oxides and nitrides, the value at 300 K was a median 1.0 times the measured one, and 0.7 to 1.6 for eight in ten. Such cells' Young's moduli average about a fifth under the measured ones, so the speeds are probably a tenth low.", "longitudinal_and_transverse_speeds_km_per_s": [5.11, 2.68], "at_300_k_w_per_m_k": 0.97, "at_high_temperature_w_per_m_k": 1.1}, "thermodynamics": {"method": "Our harmonic sums over the same r²SCAN+rVV10 modes of our DFT code, at constant volume.", "known_error": "They weren't checked against measurements. They leave out anharmonicity, expansion, the glass transition and the configurational entropy.", "heat_capacity_j_per_g_k": {"100 K": 0.131, "150 K": 0.2, "200 K": 0.255, "250 K": 0.296, "300 K": 0.327, "400 K": 0.366, "500 K": 0.389, "600 K": 0.403}, "vibrational_entropy_at_300_k_j_per_k_and_mole_of_atoms": 19.3, "zero_point_energy_mev_per_atom": 70.2}, "vibrations": {"method": "Our sums over the same harmonic r²SCAN+rVV10 modes and Allen–Feldman diffusivities of our DFT code, with the cells pooled. A participation ratio is 1 where all atoms share a mode's energy equally.", "known_error": "They weren't checked against measurements. In four cells of various glasses, VASP's wavenumbers agreed within about 5 cm⁻¹ (root mean square). So small a cell describes the lowest band poorly, and overstates a localised mode's participation ratio.", "columns": ["per cent of the modes", "their mean diffusivity in mm²/s", "per cent of the conductivity at 300 K", "their mean participation ratio at Γ", "per cent of the infrared intensity at Γ, by the Born charges of every cell"], "by_wavenumber_per_cm": {"0 to 50": [1.6, 0.851, 5.3, 0.19, 0.1], "50 to 100": [7.0, 0.498, 13.6, 0.22, 0.8], "100 to 150": [9.6, 0.392, 14.4, 0.25, 1.5], "150 to 200": [8.6, 0.358, 11.5, 0.33, 3.3], "200 to 250": [7.7, 0.303, 8.4, 0.36, 5.3], "250 to 300": [7.6, 0.277, 7.2, 0.37, 9.3], "300 to 350": [6.9, 0.282, 6.3, 0.36, 13.7], "350 to 400": [6.9, 0.31, 6.5, 0.36, 11.8], "400 to 450": [7.1, 0.31, 6.2, 0.34, 12.6], "450 to 500": [7.1, 0.311, 5.8, 0.34, 12.3], "500 to 550": [6.6, 0.284, 4.4, 0.31, 9.2], "550 to 600": [5.5, 0.276, 3.3, 0.28, 7.0], "600 to 650": [4.1, 0.268, 2.2, 0.28, 3.4], "650 to 700": [3.8, 0.303, 2.0, 0.27, 2.8], "700 to 750": [3.8, 0.278, 1.6, 0.24, 2.8], "750 to 800": [3.3, 0.209, 1.0, 0.17, 1.8], "800 to 850": [1.9, 0.133, 0.3, 0.1, 1.5], "850 to 900": [0.8, 0.059, 0.1, 0.05, 0.6], "900 to 950": [0.1, 0.015, 0.0, 0.03, 0.1], "950 to 1000": [0.1, 0.028, 0.0, 0.02, 0.2]}}, "dielectric_response": {"method": "Perturbation theory in r²SCAN+rVV10 by our DFT code, on a shifted 2×2×2 mesh, with the ions' part from the harmonic modes at Γ. One soft mode can dominate that part in a cell, so these are medians over every cell.", "known_error": "These weren't themselves checked against measurements. In 356 oxide cells both constants were a median 2% above those of a method in VASP, whose static constant erred by about 25% against measured oxides. That one was 1.6 to 1.8 times too high for five of nine films with much La or Zr, and only 0.4 to 0.6 of the four highest measured constants, those of Nb₂O₅, SrTa₂O₆, LaLuO₃ and a bismuth borate.", "electronic_dielectric_constant": 4.64, "static_dielectric_constant": 20.5, "mean_born_charges_e": {"Al": 3.02, "Hf": 4.95, "N": -3.07, "O": -2.51, "Zr": 5.02}}, "run_times": ["r²SCAN+rVV10 relaxation, perturbation theory with a field and Allen–Feldman sums in our DFT code, 6 runs (97 to 105 atoms): 638 to 1,086 s each on 16 vCPUs (AMD EPYC)."]}